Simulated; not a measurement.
{"formula": "Ac6OsO12", "space_group": "R-3", "property": "a calculation that gave no result", "of": {"calculation": "magnetocrystalline anisotropy", "settings": {"functional": "r2SCAN", "self-consistent": false}}, "method": {"name": "magnetocrystalline anisotropy, for the crystal as relaxed in r²SCAN", "program": "dft"}, "notes": ["The remaining notes are on the crystal's structure and ground state.", "The magnetic orders were compared without spin–orbit coupling, which is strong on Os, and can change which is lowest.", "r²SCAN can choose the wrong magnetic order, or give one to a crystal that really has none."], "caution": "The crystal's structure or ground state is in some doubt; see the notes after the results.", "structure": {"cell": {"a": 10.643, "c": 10.233}, "sites": [["Ac", "18f", 0.0496, 0.2554, 0.6513], ["Os", "3a", 0, 0, 0], ["O", "18f", 0.04, 0.1709, 0.8966], ["O", "18f", 0.0404, 0.229, 0.4064]], "relaxed_in": "r²SCAN", "starting_structure": "a calculated one from the Alexandria database"}, "ground_state": {"method": "r²SCAN", "program": "dft", "energy_above_hull_meV_per_atom": 12, "magnetic_order": "ferromagnetic", "kind_of_order_is_decided_in_this_method": false}, "notes_on_the_results": {"notes": ["The anisotropy is not settled, since second variation couldn't be solved, and self-consistent runs alone aren't made for an order of so low a symmetry. The finest k-mesh has 48 points, with a smearing of 0.05 eV.", "The remaining notes are on the crystal's structure and ground state.", "The magnetic order is undecided, since the lowest states are too close to rank with confidence. The spins lie 7.0 Å or more apart and hardly couple, so they would be paramagnetic at all but the lowest temperatures.", "A distortion to a lower symmetry strains the crystal by up to 0.4% and shifts atoms by up to 0.06 Å, which is averaged out in the structure that is given.", "Without a U, the gap in r²SCAN of a compound with moments on an open d shell can be several times too narrow."]}, "run_times": {"this_calculation": ["r²SCAN single point with force-theorem magnetic anisotropy, stopped by an error (19 atoms, 48 k-points, spin-polarised): 2.0 min on 16 vCPUs (Intel Xeon).", "r²SCAN single point (19 atoms, 48 k-points, spin-polarised): 67 s on 16 vCPUs (Intel Xeon).", "pymatgen, Ewald sums of magnetic dipoles: 1 s on 4 vCPUs (AMD EPYC).", "Together these used 50 vCPU-minutes."]}}